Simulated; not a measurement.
{"formula": "ScIr3", "space_group": "Pm-3m", "property": "band gap", "method": {"name": "HSE06, without phonons or spin–orbit coupling", "program": "dft", "known_error": "In our tests HSE06 closed several narrow gaps, of up to 0.3 eV, and an optical one of 0.75 eV. A zero can also be false where the real crystal has a lower symmetry."}, "structure": {"cell": {"a": 3.918}, "sites": [["Sc", "1a", 0, 0, 0], ["Ir", "3c", 0, 0.5, 0.5]], "relaxed_in": "r²SCAN", "starting_structure": "a calculated one from the Materials Project"}, "values": {"band_gap_eV": 0.0, "band_gap_with_spin_orbit_eV": null}, "ground_state": {"method": "r²SCAN", "program": "dft", "energy_above_hull_meV_per_atom": 6, "band_gap_eV": 0.0, "band_gap_with_spin_orbit_eV": 0.0, "magnetic_order": "none"}, "notes_on_the_results": {"notes": ["HSE06 with spin–orbit coupling wasn't run, since so plain a metal would have no gap with it either."]}, "run_times": {"this_property": ["HSE06 single point with band energies (4 atoms, 256 k-points, bands at 2 k-points): 35 s on 16 vCPUs (AMD EPYC)."]}}